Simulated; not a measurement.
{"molecule": "SiPhF3", "what": "The cross section and rate for the ionisation of trifluoro(phenyl)silane by electrons, with its polarisability, in the gas", "formula": "C6H5F3Si", "ligands": {"Ph": "phenyl"}, "about": "Each species is calculated as one molecule in vacuum, in its lowest form found. Molecules are chosen to fill series, and some have never been made.", "series": ["The ions of SiF3X, in the gas", "The ions of SiPhX3, in the gas", "The ions of SiPhFₙ, in the gas"], "method": {"structure": "The lowest form found of the neutral, a singlet, from starts that the learned potential OrbMol-v2 proposed. It was relaxed in ωB97X-D3(BJ), in PySCF.", "cross_section": "The binary-encounter-Bethe (BEB) model of Kim and Rudd (Phys. Rev. A 50, 3954), a formula with no fitted constant, on the binding and kinetic energies of Hartree–Fock orbitals from PySCF 2.15.1. Those are in def2-TZVP. The level with the largest share (99%) of the orbital that ωB97X-D3(BJ)'s ion lacks is moved to ωB97M-V's vertical ionisation energy, as is any that lies above that, and the others keep Hartree–Fock's energies, which are often too deep. The rates depend strongly on those levels, so they're rougher than the peak. It's the total over all the ions that a collision gives, but leaves out excitation followed by autoionisation. Orbitals of like energies are listed together. Atoms beyond Ne have that basis uncontracted, and SBKJC core potentials, after Huo and Kim (Chem. Phys. Lett. 319, 576). Ionisation from those cores is left out.", "on_G₀W₀'s_levels": "The same sum, on ωB97X-D3(BJ)'s orbitals in that basis, with their binding energies from PySCF's G₀W₀ (density-fitted, by analytic continuation), and with no level moved. Each estimates a band of the photoelectron spectrum, without spin–orbit coupling, though beyond about 20 eV a real band often breaks up into satellites. Levels that DFT puts deeper than 40 eV only keep DFT's energies, and are marked so. A level's make-up is Löwdin's, in the free atoms' orbitals.", "dipole_and_polarisability": "ωB97M-V without its VV10 term, in PySCF, with all electrons in x2c-TZVPPall and diffuse functions. The polarisability is the electronic part alone, from the dipole in small static fields."}, "checks_against_measurements": ["On 13 measured peak cross sections of main-group molecules (etchants, CO2 and halides of Si, Ga, Ge and Sn), BEB on Hartree–Fock's levels is off by a mean of 1.54 Å² (20.6%), and it misses the limits that were set beforehand (20% in values, 50% in their differences, and 85% of those with the right sign). Its mean signed error is -9.8%, and its largest is 3.71 Å². Its differences between related molecules are 38% off, and 10 of the 11 that are clearly not zero have the right sign. On those 13, BEB on G₀W₀'s levels is off by 22.7%, and misses the limits too. On 7 more (alcohols, oxides of nitrogen and C2H2), which are too few to judge, the two are off by 12.5% and 20.6%, or 16.1% and 19.5% with a rough value for SiMe4.", "The rates, and the cross sections away from the peak, aren't checked.", "On 240 measured photoelectron bands up to 20 eV, of 50 small closed-shell molecules with no metal (matched in order), G₀W₀ is off by a mean of 0.24 eV (1.6%) and at most 1.0 eV, which passes the limit of 3% that was set beforehand. On 58 measured first bands of closed shells, many with heavy atoms, G₀W₀ is off by a mean of 0.15 eV (1.3%) and at most 0.5 eV, which passes the limit of 3% that was set beforehand. Radicals' aren't checked.", "On 16 measured polarisabilities (of hydrides, halides, three metallocenes and OsO4), ωB97M-V is off by a mean of 0.31 Å³ (3.6%), which passes the limit of 6% that was set beforehand, as do its trends. It had no case like this one, so this counts as unchecked."], "vertical_ionisation_energy_eV": {"ωB97M-V": 9.76, "PBE0-D3(BJ)": 9.73, "r²SCAN-D4": 9.68, "B2GP-PLYP-D3(BJ)": 9.83, "CCSD(T)": 9.91}, "Hartree–Fock_orbitals_[binding_eV,kinetic_eV,electrons]": [[9.7, 28.0, 2, "moved to the ionisation energy"], [9.9, 28.3, 2], [13.3, 41.6, 2], [14.0, 37.4, 2], [14.2, 24.4, 2], [15.8, 39.2, 2], [16.5, 32.9, 2], [17.4, 45.6, 2], [17.6, 37.7, 2], [17.6, 88.2, 2], [18.1, 82.4, 4], [18.8, 80.3, 4], [19.0, 55.7, 2], [20.0, 43.1, 2], [20.2, 77.1, 4], [22.0, 62.0, 2], [23.0, 38.8, 2], [23.2, 43.9, 2], [28.2, 42.0, 4], [31.8, 39.1, 2], [43.8, 102.5, 6], [306.3, 435.9, 12], [715.8, 1013.4, 6]], "BEB_cross_section_Å²": {"10 eV": 0.0492, "12 eV": 0.657, "15 eV": 1.69, "20 eV": 4.16, "30 eV": 9.26, "50 eV": 14.3, "70 eV": 15.8, "100 eV": 16.0, "200 eV": 13.5, "500 eV": 8.3, "1000 eV": 5.14}, "its_peak": {"eV": 88, "Å²": 16.1}, "BEB_rate_coefficient_for_Maxwellian_electrons_m³_per_s": {"kT = 2 eV": {"value": 3.1e-16, "with_the_methods'_highest_and_lowest_ionisation_energies": [3e-16, 3.2e-16]}, "kT = 3 eV": {"value": 2.5e-15, "with_the_methods'_highest_and_lowest_ionisation_energies": [2.4e-15, 2.5e-15]}, "kT = 5 eV": {"value": 1.6e-14, "with_the_methods'_highest_and_lowest_ionisation_energies": [1.6e-14, 1.7e-14]}, "kT = 10 eV": {"value": 9.3e-14, "with_the_methods'_highest_and_lowest_ionisation_energies": [9.2e-14, 9.3e-14]}}, "on_G₀W₀'s_levels": {"G₀W₀_levels_[binding_eV,kinetic_eV,electrons,make-up]": [[9.9, 30.6, 4, "97% C 2p"], [12.1, 44.5, 2, "67% C 2p"], [12.8, 38.1, 2, "69% C 2p, 29% H 1s"], [13.2, 28.4, 2, "90% C 2p"], [14.4, 45.2, 2, "60% C 2p"], [15.4, 58.2, 4, "44% F 2p, 40% C 2p"], [15.4, 90.1, 2, "99% F 2p"], [15.8, 83.5, 2, "93% F 2p"], [16.1, 54.5, 2, "55% C 2p, 38% F 2p"], [16.3, 55.7, 2, "43% F 2p, 32% C 2p"], [16.3, 69.7, 4, "70% F 2p"], [17.0, 58.4, 2, "55% F 2p"], [18.0, 34.7, 2, "50% C 2p, 20% H 1s"], [18.1, 77.3, 4, "88% F 2p"], [19.7, 59.5, 2, "54% F 2p, 20% C 2p"], [20.3, 40.7, 4, "48% C 2p, 29% C 2s"], [24.1, 42.8, 4, "60% C 2s, 27% C 2p"], [26.9, 39.7, 2, "72% C 2s"], [37.5, 105.7, 4, "88% F 2s"], [38.3, 96.9, 2, "82% F 2s"], [280.3, 435.4, 12, "99% C 1s", "DFT's"], [674.0, 1012.8, 6, "100% F 1s", "DFT's"]], "BEB_cross_section_Å²": {"10 eV": 0.0366, "12 eV": 0.611, "15 eV": 1.91, "20 eV": 5.21, "30 eV": 11.1, "50 eV": 16.6, "70 eV": 18.2, "100 eV": 18.3, "200 eV": 15.3, "500 eV": 9.35, "1000 eV": 5.77}, "its_peak": {"eV": 85, "Å²": 18.5}, "BEB_rate_coefficient_for_Maxwellian_electrons_m³_per_s": {"kT = 2 eV": 3.4e-16, "kT = 3 eV": 2.8e-15, "kT = 5 eV": 2e-14, "kT = 10 eV": 1.1e-13}, "agreement": "Its first level, at 9.80 eV, is within 1% of ωB97M-V's vertical ionisation energy. Its peak is 15% above that on Hartree–Fock's levels, and its rate at kT = 3 eV is 15% above theirs."}, "in_ωB97M-V": {"dipole_moment_D": 3.16, "mean_polarisability_Å³": 13.3}, "atoms_in_ωB97X-D3(BJ)_Å": "Si 0.000 0.000 0.000; C 2.751 -0.537 0.262; C 4.061 -0.652 -0.202; C 4.348 -0.406 -1.546; C 3.327 -0.043 -2.427; C 2.016 0.073 -1.963; C 1.715 -0.170 -0.613; H 2.533 -0.739 1.315; H 4.861 -0.939 0.486; H 5.375 -0.500 -1.911; H 3.552 0.146 -3.480; H 1.219 0.350 -2.659; F -0.275 1.402 0.684; F -0.333 -1.098 1.091; F -1.040 -0.142 -1.186", "run_times": ["ωB97X-D3(BJ) relaxations of a neutral species, with its vibrations, and its single points in four functionals and with spin–orbit coupling, and its ions at that structure, its Hartree–Fock orbitals and its dipole in small fields, in PySCF (15 atoms): 737 s on 8 vCPUs (AMD EPYC).", "ωB97X-D3(BJ) single points of a neutral and its cation, with the neutral's Hartree–Fock orbitals and G0W0 levels, in PySCF (15 atoms): 168 s on 8 vCPUs (AMD EPYC)."]}